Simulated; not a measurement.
{"series": "Ions by the loss of Cl from MCl2(SMe), in the gas", "what_changes": "the central atom, M", "about": "These values are gathered from the members' own records, and the series may have further members that aren't given here. A pair of members is compared in the methods that have both. The methods disagree on it if two put it in opposite orders, each by more than any stated margin, and it's otherwise too close to tell if one is within that margin. Signs are counted likewise. A percentage is null where the mean size is within the margin. Agreement between methods doesn't show that they're right.", "quantities": [{"quantity": "the threshold at 0 K of dissociative attachment, with the electron on what is lost, in eV", "methods_and_checks": ["A threshold is the least energy that an electron has to bring for the parts at rest, with no barrier or resonance calculated, and a negative one means that the step gives out energy. Single points in PySCF, in a triple-zeta basis with diffuse functions (quadruple zeta for CCSD(T)), on ωB97X-D3(BJ) structures, with a shared spin–orbit shift and, unless the value is vertical, zero-point energy. A member may never have been made. Each ion has the lowest form that any start reached. Other isomers weren't searched for, and may lie lower. Thresholds of attachment aren't checked against measurements."], "members": [{"member": "e⁻ + ScCl2(SMe) → ScCl(SMe) + Cl⁻", "note": "ScCl(SMe) has 1 further Sc–H contact at a bonding distance (2.22 Å). ωB97M-V is 0.41 eV from CCSD(T) for this value, so the main value is unsure. In B2GP-PLYP-D3(BJ), ScCl(SMe) slid away from the electronic state that it started in.", "ωB97M-V": 1.65, "PBE0-D3(BJ)": 1.77, "r²SCAN-D4": 1.83, "B2GP-PLYP-D3(BJ)": 1.99, "CCSD(T)": 2.06}, {"member": "e⁻ + YCl2(SMe) → YCl(SMe) + Cl⁻", "ωB97M-V": 1.85, "PBE0-D3(BJ)": 1.78, "r²SCAN-D4": 1.82, "B2GP-PLYP-D3(BJ)": 1.79, "CCSD(T)": 1.86}, {"member": "e⁻ + LaCl2(SMe) → LaCl(SMe) + Cl⁻", "note": "LaCl2(SMe) has 1 further La–H contact at a bonding distance (2.73 Å).", "ωB97M-V": 1.88, "PBE0-D3(BJ)": 1.75, "r²SCAN-D4": 1.74, "B2GP-PLYP-D3(BJ)": 1.76, "CCSD(T)": 1.79}, {"member": "e⁻ + BCl2(SMe) → BCl(SMe) + Cl⁻", "ωB97M-V": 1.56, "PBE0-D3(BJ)": 1.46, "r²SCAN-D4": 1.33, "B2GP-PLYP-D3(BJ)": 1.48, "CCSD(T)": 1.5}, {"member": "e⁻ + AlCl2(SMe) → AlCl(SMe) + Cl⁻", "ωB97M-V": 1.49, "PBE0-D3(BJ)": 1.35, "r²SCAN-D4": 1.34, "B2GP-PLYP-D3(BJ)": 1.43, "CCSD(T)": 1.49}, {"member": "e⁻ + GaCl2(SMe) → GaCl(SMe) + Cl⁻", "ωB97M-V": 0.64, "PBE0-D3(BJ)": 0.64, "r²SCAN-D4": 0.61, "B2GP-PLYP-D3(BJ)": 0.69, "CCSD(T)": 0.73}, {"member": "e⁻ + InCl2(SMe) → InCl(SMe) + Cl⁻", "ωB97M-V": 0.22, "PBE0-D3(BJ)": 0.19, "r²SCAN-D4": 0.14, "B2GP-PLYP-D3(BJ)": 0.2, "CCSD(T)": 0.25}, {"member": "e⁻ + SiCl2(SMe) → SiCl(SMe) + Cl⁻", "ωB97M-V": -0.86, "PBE0-D3(BJ)": -0.55, "r²SCAN-D4": -0.48, "B2GP-PLYP-D3(BJ)": -0.68, "CCSD(T)": -0.76}, {"member": "e⁻ + PCl2(SMe) → PCl(SMe) + Cl⁻", "ωB97M-V": -0.22, "PBE0-D3(BJ)": -0.23, "r²SCAN-D4": -0.31, "B2GP-PLYP-D3(BJ)": -0.28, "CCSD(T)": -0.26}, {"member": "e⁻ + AsCl2(SMe) → AsCl(SMe) + Cl⁻", "ωB97M-V": -0.39, "PBE0-D3(BJ)": -0.33, "r²SCAN-D4": -0.39, "B2GP-PLYP-D3(BJ)": -0.36, "CCSD(T)": -0.36}, {"member": "e⁻ + SbCl2(SMe) → SbCl(SMe) + Cl⁻", "ωB97M-V": -0.2, "PBE0-D3(BJ)": -0.14, "r²SCAN-D4": -0.18, "B2GP-PLYP-D3(BJ)": -0.15, "CCSD(T)": -0.14}], "agreement": {"margin": 0.05, "all methods": {"on_each_member's_sign": {"agree": 11, "disagree": 0}, "on_each_pair's_order": {"agree": 50, "disagree": 2, "too_close_to_tell": 3}}, "PBE0-D3(BJ) against ωB97M-V": {"on_each_member's_sign": {"agree": 11, "disagree": 0}, "on_each_pair's_order": {"agree": 51, "disagree": 0, "too_close_to_tell": 4}, "mean_difference": 0.00636, "mean_absolute_difference_as_percent_of_the_mean_size": 9.4, "mean_absolute_difference_in_changes_between_members_as_percent_of_their_mean_size": 12.2}, "r²SCAN-D4 against ωB97M-V": {"on_each_member's_sign": {"agree": 11, "disagree": 0}, "on_each_pair's_order": {"agree": 50, "disagree": 1, "too_close_to_tell": 4}, "mean_difference": -0.0155, "mean_absolute_difference_as_percent_of_the_mean_size": 12.1, "mean_absolute_difference_in_changes_between_members_as_percent_of_their_mean_size": 15.4}, "B2GP-PLYP-D3(BJ) against ωB97M-V": {"on_each_member's_sign": {"agree": 11, "disagree": 0}, "on_each_pair's_order": {"agree": 50, "disagree": 2, "too_close_to_tell": 3}, "mean_difference": 0.0227, "mean_absolute_difference_as_percent_of_the_mean_size": 9.6, "mean_absolute_difference_in_changes_between_members_as_percent_of_their_mean_size": 12.0}, "CCSD(T) against ωB97M-V": {"on_each_member's_sign": {"agree": 11, "disagree": 0}, "on_each_pair's_order": {"agree": 50, "disagree": 2, "too_close_to_tell": 3}, "mean_difference": 0.0491, "mean_absolute_difference_as_percent_of_the_mean_size": 8.4, "mean_absolute_difference_in_changes_between_members_as_percent_of_their_mean_size": 11.1}}}, {"quantity": "the threshold at 0 K of dissociative ionisation, in eV", "methods_and_checks": ["A threshold is the least energy that an electron has to bring for the parts at rest, with no barrier or resonance calculated, and a negative one means that the step gives out energy. Single points in PySCF, in a triple-zeta basis with diffuse functions (quadruple zeta for CCSD(T)), on ωB97X-D3(BJ) structures, with a shared spin–orbit shift and, unless the value is vertical, zero-point energy. A member may never have been made. Each ion has the lowest form that any start reached. Other isomers weren't searched for, and may lie lower. The check that follows covers only the members that are marked as within it. On 16 measured thresholds of dissociative ionisation (of halomethanes, three hydrides and three carbonyls), ωB97M-V is off by a mean of 0.25 eV (2.1%), which passes the limit of 3% that was set beforehand, as do its trends."], "members": [{"member": "e⁻ + ScCl2(SMe) → ScCl(SMe)⁺ + Cl + 2 e⁻", "ωB97M-V": 11.75, "PBE0-D3(BJ)": 11.69, "r²SCAN-D4": 11.69, "B2GP-PLYP-D3(BJ)": 11.78, "CCSD(T)": 11.84}, {"member": "e⁻ + YCl2(SMe) → YCl(SMe)⁺ + Cl + 2 e⁻", "ωB97M-V": 11.54, "PBE0-D3(BJ)": 11.38, "r²SCAN-D4": 11.41, "B2GP-PLYP-D3(BJ)": 11.43, "CCSD(T)": 11.55}, {"member": "e⁻ + LaCl2(SMe) → LaCl(SMe)⁺ + Cl + 2 e⁻", "note": "LaCl2(SMe) has 1 further La–H contact at a bonding distance (2.73 Å).", "ωB97M-V": 10.94, "PBE0-D3(BJ)": 10.79, "r²SCAN-D4": 10.82, "B2GP-PLYP-D3(BJ)": 10.81, "CCSD(T)": 10.86}, {"member": "e⁻ + BCl2(SMe) → BCl(SMe)⁺ + Cl + 2 e⁻", "ωB97M-V": 11.89, "PBE0-D3(BJ)": 11.95, "r²SCAN-D4": 11.91, "B2GP-PLYP-D3(BJ)": 11.81, "CCSD(T)": 11.91}, {"member": "e⁻ + AlCl2(SMe) → AlCl(SMe)⁺ + Cl + 2 e⁻", "ωB97M-V": 12.21, "PBE0-D3(BJ)": 12.19, "r²SCAN-D4": 12.27, "B2GP-PLYP-D3(BJ)": 12.15, "CCSD(T)": 12.26}, {"member": "e⁻ + GaCl2(SMe) → GaCl(SMe)⁺ + Cl + 2 e⁻", "ωB97M-V": 11.59, "PBE0-D3(BJ)": 11.56, "r²SCAN-D4": 11.66, "B2GP-PLYP-D3(BJ)": 11.54, "CCSD(T)": 11.64}, {"member": "e⁻ + InCl2(SMe) → InCl(SMe)⁺ + Cl + 2 e⁻", "ωB97M-V": 11.18, "PBE0-D3(BJ)": 11.09, "r²SCAN-D4": 11.19, "B2GP-PLYP-D3(BJ)": 11.08, "CCSD(T)": 11.18}, {"member": "e⁻ + SiCl2(SMe) → SiCl(SMe)⁺ + Cl + 2 e⁻", "ωB97M-V": 11.52, "PBE0-D3(BJ)": 11.59, "r²SCAN-D4": 11.59, "B2GP-PLYP-D3(BJ)": 11.49, "CCSD(T)": 11.56}, {"member": "e⁻ + PCl2(SMe) → PCl(SMe)⁺ + Cl + 2 e⁻", "ωB97M-V": 10.79, "PBE0-D3(BJ)": 10.84, "r²SCAN-D4": 10.79, "B2GP-PLYP-D3(BJ)": 10.7, "CCSD(T)": 10.75}, {"member": "e⁻ + AsCl2(SMe) → AsCl(SMe)⁺ + Cl + 2 e⁻", "ωB97M-V": 10.79, "PBE0-D3(BJ)": 10.8, "r²SCAN-D4": 10.76, "B2GP-PLYP-D3(BJ)": 10.69, "CCSD(T)": 10.73}, {"member": "e⁻ + SbCl2(SMe) → SbCl(SMe)⁺ + Cl + 2 e⁻", "ωB97M-V": 10.88, "PBE0-D3(BJ)": 10.84, "r²SCAN-D4": 10.83, "B2GP-PLYP-D3(BJ)": 10.75, "CCSD(T)": 10.81}], "agreement": {"margin": 0.05, "all methods": {"on_each_member's_sign": {"agree": 11, "disagree": 0}, "on_each_pair's_order": {"agree": 44, "disagree": 0, "too_close_to_tell": 11}}, "PBE0-D3(BJ) against ωB97M-V": {"on_each_member's_sign": {"agree": 11, "disagree": 0}, "on_each_pair's_order": {"agree": 46, "disagree": 0, "too_close_to_tell": 9}, "mean_difference": -0.0327, "mean_absolute_difference_as_percent_of_the_mean_size": 0.6, "mean_absolute_difference_in_changes_between_members_as_percent_of_their_mean_size": 16.3}, "r²SCAN-D4 against ωB97M-V": {"on_each_member's_sign": {"agree": 11, "disagree": 0}, "on_each_pair's_order": {"agree": 48, "disagree": 0, "too_close_to_tell": 7}, "mean_difference": -0.0145, "mean_absolute_difference_as_percent_of_the_mean_size": 0.5, "mean_absolute_difference_in_changes_between_members_as_percent_of_their_mean_size": 14.6}, "B2GP-PLYP-D3(BJ) against ωB97M-V": {"on_each_member's_sign": {"agree": 11, "disagree": 0}, "on_each_pair's_order": {"agree": 49, "disagree": 0, "too_close_to_tell": 6}, "mean_difference": -0.0773, "mean_absolute_difference_as_percent_of_the_mean_size": 0.7, "mean_absolute_difference_in_changes_between_members_as_percent_of_their_mean_size": 9.4}, "CCSD(T) against ωB97M-V": {"on_each_member's_sign": {"agree": 11, "disagree": 0}, "on_each_pair's_order": {"agree": 51, "disagree": 0, "too_close_to_tell": 4}, "mean_difference": 0.000909, "mean_absolute_difference_as_percent_of_the_mean_size": 0.4, "mean_absolute_difference_in_changes_between_members_as_percent_of_their_mean_size": 11.7}}}, {"quantity": "the threshold at 0 K of dissociative attachment, with the electron on what remains, in eV", "methods_and_checks": ["A threshold is the least energy that an electron has to bring for the parts at rest, with no barrier or resonance calculated, and a negative one means that the step gives out energy. Single points in PySCF, in a triple-zeta basis with diffuse functions (quadruple zeta for CCSD(T)), on ωB97X-D3(BJ) structures, with a shared spin–orbit shift and, unless the value is vertical, zero-point energy. A member may never have been made. Each ion has the lowest form that any start reached. Other isomers weren't searched for, and may lie lower. Thresholds of attachment aren't checked against measurements."], "members": [{"member": "e⁻ + ScCl2(SMe) → ScCl(SMe)⁻ + Cl", "note": "In the reference determinant of CCSD(T), ScCl(SMe)⁻ is a mixture of spins (⟨S²⟩ is 0.64, against 0.00 for a pure singlet), which makes CCSD(T) and B2GP-PLYP-D3(BJ) less sure.", "ωB97M-V": 3.99, "PBE0-D3(BJ)": 4.05, "r²SCAN-D4": 4.13, "B2GP-PLYP-D3(BJ)": 4.26, "CCSD(T)": 4.06}, {"member": "e⁻ + YCl2(SMe) → YCl(SMe)⁻ + Cl", "ωB97M-V": 4.07, "PBE0-D3(BJ)": 4.12, "r²SCAN-D4": 4.35, "B2GP-PLYP-D3(BJ)": 3.99, "CCSD(T)": 3.87}, {"member": "e⁻ + LaCl2(SMe) → LaCl(SMe)⁻ + Cl", "note": "LaCl2(SMe) has 1 further La–H contact at a bonding distance (2.73 Å). In the reference determinant of CCSD(T), LaCl(SMe)⁻ is a mixture of spins (⟨S²⟩ is 0.47, against 0.00 for a pure singlet), which makes CCSD(T) less sure.", "ωB97M-V": 4.36, "PBE0-D3(BJ)": 4.32, "r²SCAN-D4": 4.28, "B2GP-PLYP-D3(BJ)": 4.19, "CCSD(T)": 4.08}, {"member": "e⁻ + BCl2(SMe) → BCl(SMe)⁻ + Cl", "ωB97M-V": 3.99, "PBE0-D3(BJ)": 4.07, "r²SCAN-D4": 4.07, "B2GP-PLYP-D3(BJ)": 4.02, "CCSD(T)": 3.87}, {"member": "e⁻ + AlCl2(SMe) → AlCl(SMe)⁻ + Cl", "ωB97M-V": 2.9, "PBE0-D3(BJ)": 2.89, "r²SCAN-D4": 3.05, "B2GP-PLYP-D3(BJ)": 2.93, "CCSD(T)": 2.89}, {"member": "e⁻ + GaCl2(SMe) → GaCl(SMe)⁻ + Cl", "ωB97M-V": 1.6, "PBE0-D3(BJ)": 1.68, "r²SCAN-D4": 1.73, "B2GP-PLYP-D3(BJ)": 1.67, "CCSD(T)": 1.63}, {"member": "e⁻ + InCl2(SMe) → InCl(SMe)⁻ + Cl", "ωB97M-V": 0.98, "PBE0-D3(BJ)": 0.98, "r²SCAN-D4": 1.0, "B2GP-PLYP-D3(BJ)": 0.87, "CCSD(T)": 0.89}, {"member": "e⁻ + SiCl2(SMe) → SiCl(SMe)⁻ + Cl", "ωB97M-V": 1.91, "PBE0-D3(BJ)": 1.97, "r²SCAN-D4": 2.05, "B2GP-PLYP-D3(BJ)": 1.95, "CCSD(T)": 1.85}, {"member": "e⁻ + PCl2(SMe) → PCl(SMe)⁻ + Cl", "ωB97M-V": 1.58, "PBE0-D3(BJ)": 1.6, "r²SCAN-D4": 1.59, "B2GP-PLYP-D3(BJ)": 1.51, "CCSD(T)": 1.45}, {"member": "e⁻ + AsCl2(SMe) → AsCl(SMe)⁻ + Cl", "ωB97M-V": 1.37, "PBE0-D3(BJ)": 1.44, "r²SCAN-D4": 1.45, "B2GP-PLYP-D3(BJ)": 1.36, "CCSD(T)": 1.29}, {"member": "e⁻ + SbCl2(SMe) → SbCl(SMe)⁻ + Cl", "ωB97M-V": 1.51, "PBE0-D3(BJ)": 1.58, "r²SCAN-D4": 1.62, "B2GP-PLYP-D3(BJ)": 1.53, "CCSD(T)": 1.48}], "agreement": {"margin": 0.05, "all methods": {"on_each_member's_sign": {"agree": 11, "disagree": 0}, "on_each_pair's_order": {"agree": 48, "disagree": 3, "too_close_to_tell": 4}}, "PBE0-D3(BJ) against ωB97M-V": {"on_each_member's_sign": {"agree": 11, "disagree": 0}, "on_each_pair's_order": {"agree": 51, "disagree": 0, "too_close_to_tell": 4}, "mean_difference": 0.04, "mean_absolute_difference_as_percent_of_the_mean_size": 1.9, "mean_absolute_difference_in_changes_between_members_as_percent_of_their_mean_size": 3.1}, "r²SCAN-D4 against ωB97M-V": {"on_each_member's_sign": {"agree": 11, "disagree": 0}, "on_each_pair's_order": {"agree": 51, "disagree": 1, "too_close_to_tell": 3}, "mean_difference": 0.0964, "mean_absolute_difference_as_percent_of_the_mean_size": 4.3, "mean_absolute_difference_in_changes_between_members_as_percent_of_their_mean_size": 7.0}, "B2GP-PLYP-D3(BJ) against ωB97M-V": {"on_each_member's_sign": {"agree": 11, "disagree": 0}, "on_each_pair's_order": {"agree": 49, "disagree": 2, "too_close_to_tell": 4}, "mean_difference": 0.00182, "mean_absolute_difference_as_percent_of_the_mean_size": 3.2, "mean_absolute_difference_in_changes_between_members_as_percent_of_their_mean_size": 8.5}, "CCSD(T) against ωB97M-V": {"on_each_member's_sign": {"agree": 11, "disagree": 0}, "on_each_pair's_order": {"agree": 49, "disagree": 1, "too_close_to_tell": 5}, "mean_difference": -0.0818, "mean_absolute_difference_as_percent_of_the_mean_size": 3.9, "mean_absolute_difference_in_changes_between_members_as_percent_of_their_mean_size": 7.9}}}]}